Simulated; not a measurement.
{"material": "amorphous SiO₂/largely crystalline HfO₂ with an oxide layer of 75% Li and 25% W", "family": "dipole layers between amorphous silica and largely crystalline hafnia", "design": {"dopant": "Li", "codopant": "W", "share": 25}, "added_cations_1e14_per_cm2": {"Li": 5.44, "W": 1.81}, "method": "Learned potentials made this structure. NEP89 quenched the two films, and PET-MAD relaxed them, and then, with every mass set to 25 u, melted the middle of the stack at 5000 K, held it at 3200 K for 4.5 ps, cooled it to 1400 K in 9 ps and then to 100 K, and relaxed it. r²SCAN at 500 eV (PAW, Γ point, dipole correction) then relaxed it for up to 12 steps, towards 0.12 eV/Å. Atoms tagged 0 stayed where the potentials put them, and those tagged 2 moved as one body. The undoped stacks' and crystalline oxides' values were calculated beforehand in the DFT code, with the same PAW files. A threshold shift is the vacuum step of a blank, which is the same stack with a layer of HfO₂, less this stack's.", "check_against_measurements": "This method missed its check: for six elements, differences between mean shifts were 0.32 V off, where 0.25 was allowed and predicting no change gives 0.44. That supports a large change's direction, and not its size. The other quantities are unchecked. No measured shift was compared for Li. No measured shift was compared for W.", "limits": "There is no silicon channel, gate metal or fixed charge, and the layer was put at the interface by hand. The potentials have no explicit long-range electrostatics. PET-MAD's energies favour large dipoles more than r²SCAN's do, so it probably exaggerates differences between layers. The slab's free faces can set its gap. The melt's height is fixed by an assumed volume for each oxide, which the added thickness mostly repeats.", "note": "This is one small glass. Its step scatters from glass to glass by 0.6 to 1.2 V, depending on the layer, so only the mean of many is a prediction. A state's shares are as the DFT code divides it among the atoms, and another division would give other shares.", "zero_of_the_shifts": "The blank only adds HfO₂ to HfO₂, which should shift nothing, yet its vacuum step lies 0.26 ± 0.05 V from that of the stack with no layer, for an unknown cause. So the zero of these shifts is unsure by about that much, and those from the blank were mostly more negative than the measured ones.", "threshold_shift_of_all_cells_V": {"mean": -0.741, "standard_error": 0.079, "cells": 127, "mean_from_the_stack_with_no_layer": -0.474}, "r2SCAN": {"vacuum_step_hafnia_less_silica_eV": 0.084, "slab_gap_eV": 2.476, "highest_filled_state_shares": {"O": 0.94, "Si": 0.0, "Hf": 0.06, "Li": 0.0, "W": 0.0}, "lowest_empty_state_shares": {"O": 0.37, "Si": 0.01, "Hf": 0.03, "Li": 0.01, "W": 0.58}, "threshold_shift_V": -1.875, "largest_force_left_eV_per_angstrom": 0.578, "dopants": {"Li": {"effective_coordination_number": 3.17, "oxygen_bond_angstrom": 1.969, "share_of_its_oxygens_on_Si": 0.5, "share_of_its_oxygens_on_Hf": 0.56}, "W": {"effective_coordination_number": 4.8, "oxygen_bond_angstrom": 1.86, "share_of_its_oxygens_on_Si": 0.18, "share_of_its_oxygens_on_Hf": 0.64}}, "Si_O_Si_bridges": 44, "oxygens_on_one_Si": 8, "O_O_bonds": 0}, "structure_from_the_learned_potentials": {"cell_angstrom": [10.5, 10.5, 28.0], "elements": "O O Si O Si O Si O O O O Si O Si O O Si O O O O O O Si O O O O Si O O O Si Si Si O O Si O O Si O Si O O Si Si O O Si O Si Si O Si Si O O O O O O O O O O O Si O O Si Si Hf O O Hf O Hf Hf O O O O O O Hf O Hf O O O O O Hf Hf O Hf Hf O O Hf Hf O O Hf Hf Hf O O Hf O Hf O O O O O O Hf Hf O O O Hf O Hf O O O O O O O O O O O O Hf O O O Hf Hf O O O Li Li Li O O O Li O O W O W Li Li", "tags": "11100011000100101010111111001111011110100100110001010000101110011011010122222211221222221121222212211121121121211122221212121121112111112112112111111111111111111", "positions_angstrom": [[7.491, 2.942, 10.244], [3.526, 5.525, 9.784], [0.472, 6.17, 10.734], [10.055, 2.446, 8.854], [4.059, 4.326, 5.904], [10.076, 6.903, 7.696], [3.333, 6.144, 11.262], [8.351, 1.127, 12.658], [9.13, 8.247, 5.817], [6.52, 6.773, 7.659], [8.006, 0.011, 5.749], [4.327, 8.877, 10.535], [5.602, 4.932, 5.838], [1.937, 6.441, 5.596], [1.123, 7.257, 9.646], [5.473, 0.71, 6.487], [6.23, 5.543, 11.772], [7.048, 4.171, 7.891], [7.138, 6.866, 12.068], [9.766, 10.467, 7.602], [8.977, 0.423, 10.08], [5.6, 8.21, 9.816], [3.443, 9.582, 9.36], [2.955, 0.61, 9.221], [4.923, 3.371, 9.233], [9.821, 6.998, 11.567], [3.003, 5.303, 5.058], [2.064, 6.485, 7.222], [9.056, 0.071, 11.648], [6.659, 2.302, 14.311], [2.125, 3.39, 9.285], [8.708, 2.72, 15.45], [3.913, 1.186, 6.331], [8.358, 7.632, 11.277], [6.481, 3.832, 9.418], [4.62, 9.966, 11.741], [1.79, 5.831, 11.705], [9.46, 9.825, 6.112], [4.636, 5.643, 12.149], [7.665, 1.368, 7.944], [1.809, 9.397, 5.854], [8.085, 7.688, 9.659], [6.841, 5.403, 6.836], [6.835, 9.361, 7.863], [8.36, 9.131, 11.878], [0.941, 2.42, 9.773], [6.793, 7.977, 8.718], [0.389, 10.054, 5.328], [3.007, 0.001, 5.621], [3.904, 0.942, 11.912], [3.948, 2.685, 5.612], [3.526, 4.157, 8.942], [1.074, 7.456, 8.057], [0.328, 6.162, 5.291], [9.141, 1.09, 8.618], [9.542, 6.713, 6.169], [2.456, 0.964, 12.627], [3.537, 4.511, 7.385], [3.751, 1.422, 10.379], [4.846, 1.998, 12.681], [10.258, 4.883, 10.124], [3.166, 1.264, 7.776], [1.465, 8.93, 7.416], [0.587, 2.531, 11.361], [3.461, 7.748, 11.259], [2.218, 7.992, 5.092], [0.1, 0.067, 12.184], [5.055, 2.022, 14.357], [8.254, 5.712, 6.056], [1.395, 0.862, 9.556], [6.946, 0.243, 6.993], [0.907, 1.441, 12.587], [9.814, 8.785, 22.504], [2.811, 2.288, 20.936], [8.06, 4.692, 22.931], [8.063, 0.877, 21.416], [9.809, 2.29, 20.933], [4.562, 0.877, 21.419], [3.564, 4.501, 16.555], [7.693, 9.951, 15.063], [2.811, 7.535, 20.919], [1.062, 9.929, 22.936], [8.219, 5.931, 19.262], [8.066, 9.934, 22.937], [9.813, 5.008, 21.116], [6.313, 8.786, 22.508], [6.311, 10.262, 21.127], [1.064, 6.123, 21.399], [9.211, 0.507, 17.165], [0.92, 1.286, 19.212], [4.559, 9.933, 22.942], [9.75, 4.943, 16.735], [9.818, 7.536, 20.916], [2.813, 3.541, 22.517], [6.312, 3.544, 22.512], [8.06, 2.248, 22.888], [2.738, 2.143, 18.834], [9.811, 3.542, 22.515], [9.814, 10.262, 21.121], [7.853, 3.252, 18.507], [6.474, 4.925, 18.755], [0.179, 3.745, 15.453], [4.564, 2.246, 22.892], [5.224, 3.444, 18.051], [6.254, 1.82, 18.718], [1.062, 0.876, 21.415], [8.976, 0.84, 14.683], [1.044, 6.687, 18.786], [1.062, 7.487, 22.875], [9.646, 6.442, 17.935], [1.063, 4.686, 22.933], [0.901, 0.222, 16.827], [0.837, 7.261, 16.26], [0.898, 9.229, 18.196], [6.312, 5.009, 21.111], [8.065, 7.493, 22.87], [6.308, 2.288, 20.932], [2.814, 5.006, 21.119], [5.231, 7.58, 18.043], [8.063, 6.126, 21.397], [8.909, 8.136, 17.365], [4.564, 4.69, 22.933], [6.564, 8.845, 18.622], [2.812, 8.784, 22.507], [5.56, 8.707, 16.218], [7.556, 9.578, 17.092], [1.058, 2.243, 22.889], [3.574, 8.814, 18.136], [6.939, 5.12, 15.188], [2.785, 1.093, 17.115], [6.314, 7.539, 20.918], [6.918, 4.277, 12.566], [2.554, 3.902, 18.092], [4.449, 1.117, 19.32], [2.366, 9.266, 16.041], [0.356, 2.128, 13.928], [4.566, 7.492, 22.87], [4.831, 6.027, 19.332], [9.487, 2.056, 18.559], [2.812, 10.26, 21.123], [0.087, 10.241, 15.076], [8.041, 0.831, 19.312], [4.563, 6.125, 21.398], [4.217, 10.178, 16.586], [4.363, 3.173, 15.213], [0.37, 2.332, 16.927], [6.39, 5.286, 10.185], [9.309, 4.318, 8.666], [6.028, 9.455, 14.432], [9.987, 9.016, 19.525], [3.386, 6.539, 17.0], [9.384, 4.548, 13.861], [6.319, 6.09, 17.265], [6.812, 2.247, 11.934], [4.668, 0.494, 14.756], [1.982, 4.5, 15.432], [7.726, 3.938, 14.294], [6.054, 0.673, 17.146], [1.977, 7.768, 17.524], [9.178, 3.659, 11.176], [0.995, 8.6, 14.846]]}, "structure_after_r2SCAN": {"cell_angstrom": [10.5, 10.5, 28.0], "elements": "O O Si O Si O Si O O O O Si O Si O O Si O O O O O O Si O O O O Si O O O Si Si Si O O Si O O Si O Si O O Si Si O O Si O Si Si O Si Si O O O O O O O O O O O Si O O Si Si Hf O O Hf O Hf Hf O O O O O O Hf O Hf O O O O O Hf Hf O Hf Hf O O Hf Hf O O Hf Hf Hf O O Hf O Hf O O O O O O Hf Hf O O O Hf O Hf O O O O O O O O O O O O Hf O O O Hf Hf O O O Li Li Li O O O Li O O W O W Li Li", "tags": "11100011000100101010111111001111011110100100110001010000101110011011010122222211221222221121222212211121121121211122221212121121112111112112112111111111111111111", "positions_angstrom": [[7.518, 2.998, 10.196], [3.496, 5.532, 9.805], [0.49, 6.221, 10.764], [10.055, 2.446, 8.854], [4.059, 4.326, 5.904], [10.076, 6.903, 7.696], [3.328, 6.185, 11.277], [8.409, 1.158, 12.611], [9.13, 8.247, 5.817], [6.52, 6.773, 7.659], [8.006, 0.011, 5.749], [4.34, 8.889, 10.51], [5.602, 4.932, 5.838], [1.937, 6.441, 5.596], [1.13, 7.273, 9.646], [5.473, 0.71, 6.487], [6.211, 5.567, 11.795], [7.048, 4.171, 7.891], [7.146, 6.878, 12.057], [9.766, 10.467, 7.602], [8.96, 0.405, 10.057], [5.593, 8.183, 9.799], [3.462, 9.588, 9.331], [2.954, 0.608, 9.216], [4.902, 3.379, 9.236], [9.829, 7.058, 11.57], [3.003, 5.303, 5.058], [2.064, 6.485, 7.222], [9.08, 0.072, 11.626], [6.715, 2.291, 14.299], [2.114, 3.394, 9.259], [8.731, 2.753, 15.398], [3.913, 1.186, 6.331], [8.355, 7.658, 11.275], [6.45, 3.857, 9.413], [4.692, 9.98, 11.69], [1.794, 5.904, 11.752], [9.46, 9.825, 6.112], [4.621, 5.705, 12.172], [7.665, 1.368, 7.944], [1.809, 9.397, 5.854], [8.087, 7.696, 9.656], [6.841, 5.403, 6.836], [6.835, 9.361, 7.863], [8.342, 9.156, 11.868], [0.947, 2.412, 9.756], [6.793, 7.977, 8.718], [0.389, 10.054, 5.328], [3.007, 0.001, 5.621], [3.955, 0.941, 11.888], [3.948, 2.685, 5.612], [3.509, 4.172, 8.947], [1.074, 7.456, 8.057], [0.328, 6.162, 5.291], [9.141, 1.09, 8.618], [9.542, 6.713, 6.169], [2.512, 0.897, 12.611], [3.537, 4.511, 7.385], [3.745, 1.427, 10.364], [4.899, 2.029, 12.609], [10.315, 4.874, 10.254], [3.166, 1.264, 7.776], [1.465, 8.93, 7.416], [0.68, 2.498, 11.366], [3.456, 7.789, 11.246], [2.218, 7.992, 5.092], [0.147, 0.022, 12.077], [5.115, 1.992, 14.286], [8.254, 5.712, 6.056], [1.392, 0.853, 9.526], [6.946, 0.243, 6.993], [0.959, 1.356, 12.567], [9.625, 8.654, 22.305], [2.621, 2.156, 20.736], [7.87, 4.56, 22.732], [7.873, 0.746, 21.216], [9.619, 2.159, 20.733], [4.372, 0.746, 21.22], [3.607, 4.445, 16.481], [7.552, 9.87, 14.912], [2.621, 7.404, 20.72], [0.873, 9.798, 22.737], [7.94, 5.787, 18.943], [7.876, 9.803, 22.738], [9.623, 4.877, 20.917], [6.123, 8.655, 22.309], [6.121, 10.131, 20.927], [0.874, 5.992, 21.2], [9.029, 0.45, 16.947], [0.764, 1.208, 19.01], [4.369, 9.802, 22.742], [9.825, 4.813, 16.654], [9.628, 7.405, 20.717], [2.623, 3.41, 22.318], [6.122, 3.413, 22.313], [7.87, 2.117, 22.689], [2.62, 2.073, 18.646], [9.621, 3.411, 22.315], [9.624, 10.131, 20.921], [7.628, 3.094, 18.319], [6.224, 4.732, 18.535], [0.308, 3.658, 15.368], [4.374, 2.115, 22.693], [4.949, 3.201, 18.064], [6.08, 1.607, 18.611], [0.873, 0.745, 21.215], [8.839, 0.79, 14.682], [0.856, 6.604, 18.671], [0.873, 7.356, 22.675], [9.508, 6.328, 17.773], [0.873, 4.554, 22.733], [0.799, 0.129, 16.686], [0.597, 7.229, 16.154], [0.754, 9.186, 18.083], [6.123, 4.878, 20.912], [7.876, 7.362, 22.671], [6.118, 2.157, 20.733], [2.624, 4.875, 20.919], [4.961, 7.374, 17.68], [7.873, 5.995, 21.198], [8.792, 8.048, 17.23], [4.374, 4.559, 22.734], [6.386, 8.495, 18.325], [2.622, 8.653, 22.308], [5.365, 8.542, 15.938], [7.388, 9.422, 16.914], [0.868, 2.112, 22.69], [3.438, 8.698, 17.941], [7.434, 5.275, 15.267], [2.681, 0.994, 16.927], [6.125, 7.408, 20.719], [6.817, 4.326, 12.665], [2.411, 3.83, 17.91], [4.263, 0.912, 19.145], [2.201, 9.18, 15.871], [0.42, 2.045, 13.902], [4.376, 7.361, 22.671], [4.681, 5.934, 19.125], [9.326, 1.964, 18.366], [2.623, 10.129, 20.924], [-0.066, 10.157, 14.932], [7.907, 0.664, 19.103], [4.373, 5.994, 21.198], [4.065, 10.076, 16.369], [4.4, 3.101, 15.159], [0.302, 2.202, 16.776], [6.347, 5.293, 10.207], [9.011, 4.069, 9.21], [5.911, 9.358, 14.231], [9.77, 8.917, 19.332], [3.081, 6.466, 16.846], [9.46, 4.379, 13.577], [5.54, 5.521, 16.847], [6.918, 2.315, 11.89], [4.665, 0.454, 14.6], [2.052, 4.446, 15.218], [7.832, 3.969, 14.283], [5.893, 0.464, 17.026], [1.767, 7.695, 17.406], [9.783, 3.832, 11.784], [0.793, 8.505, 14.691]]}, "run_times": ["melt and quench of 2 cells with the learned potential PET-MAD, 64 runs (161 atoms): 2,930 to 5,419 s each on 4 vCPUs (AMD EPYC, Intel Xeon).", "r²SCAN relaxation, 127 runs (161 atoms): 95 to 744 s each on 16 vCPUs (AMD EPYC, Intel Xeon).", "HSE06 single point, 4 runs (161 atoms): 447 to 603 s each on 16 vCPUs (AMD EPYC, Intel Xeon)."]}